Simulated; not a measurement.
{"formula": "Ba2CaTe3", "space_group": "P-3m1", "property": "point defect", "of": {"defect": "Li on Ca's site"}, "method": {"name": "HSE06 supercell at one k-point, with the atoms held where r²SCAN+rVV10 left them after a search in PBEsol, and corrected for its size", "program": "VASP 6.6.1, with our DFT code for the band gap and the permittivities, and pydefect 0.10.1 for the correction", "known_error": "Only two deep acceptors' levels were checked, which were 0.06 and 0.13 eV deeper than measured; it binds localised holes less deeply than our study in r²SCAN, by up to 2 eV in the widest gaps."}, "notes": ["Charges from +1 to −1 were calculated, in a supercell of 48 atoms whose images lie 9.6 Å apart. There, at one mean-value k-point, away from Γ, VASP relaxed eleven defect structures with PBEsol, and then, with r²SCAN+rVV10, the best at each charge that the defect held. A relaxation stops, often at its first step in the second functional, once it is predicted to gain under 4 meV more in the first or 8 meV in the second, and that gain is counted. One that runs out of steps may have up to 50 meV left. The size correction (after Kumagai and Oba) uses a static permittivity of 11.4 to 11.5 by axis.", "This Li has no valence electron left to give once the defect's charge is −1, so at +1 the further holes are on the host's atoms. Only the nearest neighbours are listed, so longer bonds may be left out.", "The remaining notes are on the crystal's structure and ground state.", "The gap in r²SCAN+rVV10 is typically 20 to 30% too narrow, by our tests.", "With spin–orbit coupling a gap in r²SCAN+rVV10 is usually too narrow, so it needn't be nearer the real one than the gap without."], "caution": "Some of these results are doubtful; see the notes after them.", "structure": {"cell": {"a": 4.797, "c": 11.804}, "sites": [["Ba", "2d", "1/3", "2/3", 0.3227], ["Ca", "1a", 0, 0, 0], ["Te", "1b", 0, 0, 0.5], ["Te", "2d", "1/3", "2/3", 0.8551]], "relaxed_in": "r²SCAN+rVV10", "starting_structure": "a calculated one from the Open Quantum Materials Database"}, "values": {"host_band_gap_eV": 2.18, "stable_charges": null, "transition_levels": [{"charges": "+1/-1", "above_valence_band_eV": null, "below_conduction_band_eV": null}]}, "ground_state": {"method": "r²SCAN+rVV10", "program": "our DFT code", "energy_above_hull_meV_per_atom": 24, "magnetic_order": "none"}, "notes_on_the_results": {"notes": ["VASP then ran HSE06 on four of the defect's structures and on the perfect cell, with the atoms held. Those are the states that were stable in r²SCAN or might become so, and the hybrid hasn't tested any other charge. The valence-band top is the perfect cell's highest level, moved by r²SCAN's step from its k-point to the true top, and the gap of 2.2 eV is HSE06's by our DFT code. These values leave out spin–orbit coupling, which narrows the ground state's gap by 0.24 eV.", "As the Fermi level rises through the gap, the defect's charge seems to go from +1 to −1. (+1/−1) isn't settled: at a charge of 0, the study in r²SCAN, with self-interaction taken out, traps its hole, and the hybrid binds it less than that study does, and by under 0.6 eV if at all, on a structure from that study. Whatever that state's energy, the charges +1 and −1 cross 0.27 eV above the valence-band top and 1.91 eV below the conduction-band bottom, so the acceptor level is at least that deep. The charge of +1 may not be stable at all, since the state at a charge of 0 may lie lower.", "Counting from the valence-band top, the study from r²SCAN+rVV10's energies, in the same gap, has (0/−1) at 0.35 eV. That study's energy at a charge of 0 isn't plain r²SCAN's, whose self-interaction tends to spread a carrier. The trapped hole's energy is taken from its orbital, as calculated in the same structure without that carrier.", "At a charge of −1, it has 6 Te at 3.23 to 3.32 Å, where Ca had 6 Te at 3.26 Å. At a charge of +1, it has 5 Te at 2.87 to 3.40 Å, where Ca had 6 Te at 3.26 Å (of which 1 Te is now 3.56 Å away), and lies 0.6 Å off the site, and 2 Te atoms have moved 0.8 Å towards the defect's site, and two Te have formed a bond of 2.85 Å.", "With self-interaction taken out, the study in r²SCAN traps a hole 0.35 eV from the valence-band top, at a charge of 0. Methods can differ by half an eV or more on such a carrier, even on one structure.", "These further numbers aren't settled. A state at a charge of 0 isn't counted, since a carrier is bound less than in r²SCAN with its self-interaction taken out. If it is counted, then by HSE06's own states, at +1, 0 and −1, the metastable (0/−1) lies 0.09 eV above the valence-band top.", "No starting structure put a second hole into the first one's distortion, so a state with two may lie lower than any here, which would deepen its level or add one."]}, "run_times": {"this_property": ["Our DFT code, r²SCAN single point, 2 runs (6 atoms): 6 s (50 k-points) and 13 s (243 k-points) on 4 vCPUs (AMD EPYC).", "Our DFT code, r²SCAN single point with band energies, 2 runs (6 atoms, 50 k-points): 10 s (bands at 20 k-points) and 15 s (bands at 52 k-points) on 4 vCPUs (AMD EPYC).", "Our DFT code, HSE06 single point with band energies (6 atoms, 50 k-points, bands at 1 k-point): 29 s on 16 vCPUs (AMD EPYC).", "Our DFT code, r²SCAN single point with band energies (6 atoms, 72 k-points, bands at 4 k-points): 6 s on 4 vCPUs (AMD EPYC).", "Our DFT code, r²SCAN DFPT Γ-point phonons, permittivity and Born charges with their ground state (6 atoms, 72 k-points, further k-points of its own for the field's response): 21 s on 16 vCPUs (AMD EPYC).", "pydefect, finite-size charge corrections, 18 runs: 2 to 3 s each on 4 vCPUs (AMD EPYC), summing to 45 s.", "Its runs, timed or not, include those on the perfect crystal, and the semilocal search for the defect's structures."]}}